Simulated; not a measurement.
{"formula": "MnRhSbO6", "space_group": "C2/c", "property": "band gap", "method": {"name": "HSE06, without phonons or spin–orbit coupling", "program": "dft", "known_error": "In our tests on 44 magnetic insulators of 3d metals, HSE06 missed the measured gap, mostly an edge of absorption, by 0.7 eV on average, and was usually too wide."}, "notes": ["Those differ slightly, which adds to the error of any difference between the runs, and can by itself fail a check.", "The least direct gap is taken within one spin.", "HSE06's band edges were sought on its k-mesh, at points where the ground state's bands lie at or near their edges, and where its own levels pointed to a narrower gap. So a place that symmetry doesn't fix is usually taken from those bands, and is only rough.", "HSE06 with spin–orbit coupling isn't set up here for magnets.", "Spin–orbit coupling, which is left out, may change this gap.", "An atomic sphere holds only a third to three quarters of a 4d or 5d ion's spin.", "Coordinates of k are in the reciprocal axes of the conventional cell.", "The remaining notes are on the crystal's structure and ground state.", "The magnetic orders were compared without spin–orbit coupling, which is strong on Rh, and can change which is lowest.", "r²SCAN+U can choose the wrong magnetic order, or give one to a crystal that really has none.", "With a U, an order of the d orbitals can distort a crystal far more than it really does."], "caution": "Some of these results are doubtful; see the notes after them.", "structure": {"cell": {"a": 5.192, "b": 8.691, "c": 8.707, "beta": 93.17}, "sites": [["Mn", "4a", 0, 0, 0], ["Rh", "4e", 0, 0.3314, 0.25], ["Sb", "4e", 0, 0.6656, 0.25], ["O", "8f", 0.1454, 0.4968, 0.1293], ["O", "8f", 0.163, 0.167, 0.1263], ["O", "8f", 0.1647, 0.1719, 0.6273]], "relaxed_in": "r²SCAN+U (U = 1.7 eV on Mn)", "starting_structure": "a calculated one from the Alexandria database"}, "values": {"band_gap_eV": 0.63, "gap_type": "indirect", "valence_top_at": "zone-boundary point k = (0, 1, 0)", "conduction_bottom_at": "Γ", "least_direct_gap_eV": 0.92, "least_direct_gap_at": "near k = (0.04, 0, −0.35)", "band_gap_with_spin_orbit_eV": null, "sizes_of_the_largest_moments_within_atomic_spheres_μB": {"Mn": 3.46, "Rh": 0.53}}, "ground_state": {"method": "r²SCAN+U", "program": "dft", "energy_above_hull_meV_per_atom": 131, "band_gap_eV": 0.0, "band_gap_with_spin_orbit_eV": 0.0, "magnetic_order": "ferrimagnetic"}, "notes_on_the_results": {"notes": ["Both edges belong to the majority spin.", "HSE06 can hold up moments and open a false gap in a compound of a 4d or 5d metal that is really a metal, as many ruthenates and molybdates are.", "The structure was relaxed as a metal's, since r²SCAN+U leaves it no gap.", "The remaining notes are on the crystal's structure and ground state.", "The crystal comes out as a metal with its U, which suits insulators: a U favours moments, and an order of charges or orbitals that would open a gap can be missed.", "r²SCAN+U can leave a compound of trivalent Mn without a gap, and in another magnetic order, where the real one is an insulating antiferromagnet.", "The search for its ground state included starts in which octahedra of Mn had been given a Jahn–Teller distortion. Other distortions weren't searched for, so the crystal may be unstable against one.", "Its competing phases had fewer starts in their searches, so one with Mn may have a lower state too, which would raise the energy above the hull."]}, "run_times": {"this_property": ["HSE06 single point with band energies, 4 runs (18 atoms, 75 k-points, spin-polarised): from 2.2 min (bands at 17 k-points) to 3.1 min (bands at 13 k-points) on 16 vCPUs (Intel Xeon), summing to 11 min.", "PBEsol+U single point (18 atoms, 18 k-points, spin-polarised): 16 s on 4 vCPUs (Intel Xeon).", "PBEsol+U single point, 5 runs (18 atoms, 18 k-points, spin-polarised): 6 to 9 s each on 16 vCPUs (Intel Xeon), summing to 38 s.", "PBEsol+U search for the lowest filling of the orbitals (18 atoms, 18 k-points, spin-polarised, light settings): 1.8 min on 4 vCPUs (Intel Xeon).", "HSE06 single point with band energies (18 atoms, 75 k-points, bands at 13 k-points, spin-polarised): 12 min on 16 vCPUs (Intel Xeon).", "Together these used 6.4 vCPU-hours."]}}